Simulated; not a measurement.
{"formula": "La7Sb", "space_group": "Fm-3m", "property": "plasma frequency and Fermi velocity", "method": {"name": "r²SCAN", "program": "The DFT code and BoltzTraP2 26.3.1", "known_error": "In our tests on 28 metals, its plasma frequencies missed the measured ones by 13% in the median and were mostly too high, most of all in the magnets Fe and FeSn, at 1.7 and 2.6 times the measured."}, "notes": ["BoltzTraP2 interpolated the bands from 455 irreducible k-points. The sums over the Fermi surface are at 300 K, without spin–orbit coupling. The plasma frequency is Drude's, unscreened. All electrons are taken to have one mean free path λ, which isn't calculated. Correlations that make electrons heavier are left out."], "values": {"plasma_frequency_eV": 3.06, "rms_fermi_velocity_1e5_m_per_s": 3.84, "resistivity_times_mean_free_path_1e-16_ohm_m2": 21.6}, "structure": {"cell": {"a": 10.218}, "sites": [["La", "4a", 0, 0, 0], ["La", "24d", 0, 0.25, 0.25], ["Sb", "4b", 0.5, 0.5, 0.5]], "relaxed_in": "r²SCAN", "starting_structure": "a calculated one from the Alexandria database"}, "ground_state": {"method": "r²SCAN", "program": "dft", "energy_above_hull_meV_per_atom": 83, "magnetic_order": "none"}, "notes_on_the_results": {"notes": ["On their own k-mesh, these sums have 0.81 states per eV and atom at the Fermi level."]}, "run_times": {"this_property": ["r²SCAN single point with band energies, 3 runs (8 atoms, 6×6×6 k-mesh): from 12 s (bands at 20 k-points) to 20 s (bands at 84 k-points) on 4 vCPUs (AMD EPYC), summing to 50 s.", "r²SCAN single point with band energies, 6 runs (8 atoms, 6×6×6 k-mesh): from 11 s (bands at 195 k-points) to 18 s (bands at 320 k-points) on 16 vCPUs (AMD EPYC), summing to 90 s.", "BoltzTraP2, band interpolation and Boltzmann transport, 5 runs (8 atoms, 9 bands): from 3 s (84 irreducible k-points) to 8 s (455 irreducible k-points) on 4 vCPUs (AMD EPYC), summing to 23 s.", "Together these used 29 vCPU-minutes."]}}